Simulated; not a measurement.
{"formula": "EuZn2", "space_group": "Imma", "property": "magnetic moments under pressure", "method": {"name": "r²SCAN, from cells of slightly less and more volume with the shape and atoms relaxed, at 0 K", "program": "dft", "known_error": "In our tests of r²SCAN on three strongly magnetic metals, the net moment's fall with pressure was within 12% of the measured one in two of them, but three times too small in YFe₂, and in 29 crystals whose d ln m/d ln V was 1 or more, another meta-GGA found no magnetic order in half, and typically differed by a factor of two in the rest."}, "notes": ["The remaining notes are on the crystal's structure and ground state.", "r²SCAN puts Eu's filled 4f levels too high, which narrows the gap of a compound of divalent Eu or closes it, and its volume can be 5% too small.", "A non-collinear magnetic order, of which none was calculated, may be lower.", "r²SCAN can choose the wrong magnetic order in a metal."], "caution": "The crystal's structure or ground state is in some doubt; see the notes after the results.", "structure": {"cell": {"a": 4.624, "b": 7.508, "c": 7.46}, "sites": [["Eu", "4e", 0, 0.25, 0.0511], ["Zn", "8h", 0, 0.0652, 0.6632]], "relaxed_in": "r²SCAN", "starting_structure": "a calculated one from the Materials Project"}, "values": {"log_moment_slope_with_log_volume": 0.04, "hydrostatic_bulk_modulus_GPa": 46.6}, "ground_state": {"method": "r²SCAN", "program": "dft", "energy_above_hull_meV_per_atom": 0, "magnetic_order": "antiferromagnetic", "kind_of_order_is_decided_in_this_method": false}, "notes_on_the_results": {"notes": ["With 2% less and more volume (steps of 0.02 in ln V), and the shape and atoms relaxed, in the same magnetic order, the pressure changes by +0.99 and −0.88 GPa, which is a bulk modulus of 46.6 GPa. Each 1% of volume changes a by 0.24%, b by 0.31% and c by 0.45%.", "The integral of the spin density's size, which is 2.43 μB per atom, changes by −0.09% when squeezed and by +0.09% when stretched, so d ln m/d ln V is 0.04.", "The remaining notes are on the crystal's structure and ground state.", "Learned potentials relaxed some other structures of this formula and put them higher, and DFT didn't calculate them, so one may still be lower.", "The magnetic order is undecided, since the lowest states are too close to rank with confidence.", "In its magnetic order, a distortion strains the crystal by up to 0.7% and shifts atoms by up to 0.01 Å, which is averaged out in the structure that is given."]}, "run_times": {"this_property": ["r²SCAN relaxation in a fixed cell, 11 runs (12 atoms, 420 k-points, spin-polarised): from 51 s (1 step) to 2.0 min (3 steps) on 16 vCPUs (AMD EPYC), summing to 16 min."]}}